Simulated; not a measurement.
{"material": "MoSe₂ on In₂Se₃-down", "family": "stacked monolayers of unlike semiconductors", "design": {"first": "In2Se3-down", "second": "MoSe2"}, "what": "The band offsets of one monolayer on another. The barrier for an electron is the second sheet's conduction edge less the first's, and for a hole the first's valence edge less the second's. Where a sheet's two faces are of different elements, the one named last faces the other sheet. A polar sheet's free structure may be given either way up. No sheet's stability was tested. Structures are Cartesian, in Å.", "method": "Each free sheet is relaxed in r²SCAN+rVV10 within its structure type, after a rough relaxation in PBEsol. Its band edges against the vacuum are HSE06's, with r²SCAN's shift by spin–orbit coupling. A slightly strained common cell, relaxed in r²SCAN+rVV10, adds the dipole that joining makes. It stands for a twisted or incommensurate stack, on which the spacing and binding depend. The sheets' mixing of states and screening of each other are left out, as are excitons, and an alloy is one ordered cell. All is in VASP, without spin polarisation.", "check_against_measurements": {"summary": "No barrier for electrons was scored against a measurement in this family. Five between dichalcogenides of Mo, W or Pt were missed by 0.07 eV on average (Baranowski 2017, Li 2021, Catanzaro 2023, Zhao 2024, Zhang 2025). The one that was found for another sheet, from MoS₂ into BN, is converted from two measurements for holes that disagree (Xing 2020, Huberich 2026), and the calculation is 1.3 eV under their mean. The barrier for holes failed its check, mostly through doubtful measurements that it missed by up to 2.8 eV, as from WSe₂ into SnS₂ (Zribi 2019). It was 0.4 to 0.5 eV too small into BN from three dichalcogenides (Ulstrup 2019, Sushko 2020, Magorrian 2022), and 0.4 too large from MoSe₂ into PbI₂ (Xiao 2020). From WS₂ into GaS it is 0.97 eV, against 0.58 for stoichiometric GaS and 0.92 for a sulphur-poor film (Lu 2021). The least change below is a guess from those misses. No binding energy was checked.", "properties": {"barrier for electrons": {"bar": "unchecked", "least_change_taken_as_resolved": "0.6 eV"}}, "failed": {"barrier for holes": "an error in a change of 1.12 eV, against a bar of 0.35 and 1.07 for predicting no change, mostly through three doubtful measurements among nine"}}, "caution": "Some of these results are doubtful; see the notes after them.", "first": {"name": "In2Se3-down", "formula": "In2Se3", "structure_type": "the polar α form, whose octahedral In is nearer the other sheet for up, and whose tetrahedral In for down", "edges_against_the_facing_vacuum_eV": {"r2SCAN": {"valence": -5.31, "conduction": -4.104}, "HSE06": {"valence": -5.556, "conduction": -3.999}, "HSE06_with_spin_orbit_shift": {"valence": -5.501, "conduction": -3.997}}, "edges_in_this_cell's_zone": ["Γ", "Γ"], "gap_eV": 1.504, "least_direct_gap_eV": 1.504, "vacuum_rise_from_far_to_facing_side_eV": -1.433, "before_relaxing": {"symbols": ["Se", "In", "Se", "In", "Se"], "cell": [[4.0348, 0.0, 0.0], [-2.0174, 3.494239, 0.0], [0.0, 0.0, 20.217328]], "positions": [[0.0, 0.0, 7.0], [0.0, 2.329493, 8.199109], [0.0, 2.329493, 10.819109], [2.0174, 1.164746, 12.018218], [0.0, 0.0, 13.217328]]}, "relaxed": {"symbols": ["Se", "In", "Se", "In", "Se"], "cell": [[4.032916, 0.0, 0.0], [-2.016458, 3.492607, 0.0], [0.0, 0.0, 20.744168]], "positions": [[0.0, 0.0, 7.0], [-0.0, 2.328405, 8.237844], [-0.0, 2.328405, 10.748834], [2.016458, 1.164202, 12.42927], [0.0, 0.0, 13.744168]]}}, "second": {"name": "MoSe2", "formula": "MoSe2", "structure_type": "trigonal prisms, like MoS₂", "edges_against_the_facing_vacuum_eV": {"r2SCAN": {"valence": -5.551, "conduction": -3.987}, "HSE06": {"valence": -5.744, "conduction": -3.84}, "HSE06_with_spin_orbit_shift": {"valence": -5.643, "conduction": -3.849}}, "edges_in_this_cell's_zone": ["K", "K"], "gap_eV": 1.795, "least_direct_gap_eV": 1.795, "vacuum_rise_from_far_to_facing_side_eV": 0.0, "before_relaxing": {"symbols": ["Se", "Mo", "Se"], "cell": [[3.3536, 0.0, 0.0], [-1.6768, 2.904303, 0.0], [0.0, 0.0, 17.349461]], "positions": [[-0.0, 1.936202, 7.0], [0.0, 0.0, 8.674731], [-0.0, 1.936202, 10.349461]]}, "relaxed": {"symbols": ["Se", "Mo", "Se"], "cell": [[3.307754, 0.0, 0.0], [-1.653877, 2.864599, 0.0], [0.0, 0.0, 17.318361]], "positions": [[-0.0, 1.909733, 7.0], [-0.0, 0.0, 8.65918], [-0.0, 1.909733, 10.318361]]}}, "alignment": "type I, with both carriers lowest in In₂Se₃-down", "barriers_from_first_into_second_eV": {"electron": 0.167, "hole": 0.124}, "stack": {"principal_strains": [[-0.0071, -0.0071], [0.0073, 0.0073]], "spacing_A": 3.512, "rigid_binding_meV_per_A2": 14.45, "rise_of_second_sheet_by_the_dipole_eV": 0.019, "before_relaxing": {"symbols": ["Se", "In", "Se", "In", "Se", "Se", "In", "Se", "In", "Se", "Se", "In", "Se", "In", "Se", "Se", "In", "Se", "In", "Se", "Se", "In", "Se", "In", "Se", "Se", "In", "Se", "In", "Se", "Se", "In", "Se", "In", "Se", "Se", "In", "Se", "In", "Se", "Se", "In", "Se", "In", "Se", "Se", "Mo", "Se", "Se", "Mo", "Se", "Se", "Mo", "Se", "Se", "Mo", "Se", "Se", "Mo", "Se", "Se", "Mo", "Se", "Se", "Mo", "Se", "Se", "Mo", "Se", "Se", "Mo", "Se", "Se", "Mo", "Se", "Se", "Mo", "Se", "Se", "Mo", "Se", "Se", "Mo", "Se"], "cell": [[12.012822, 0.0, 0.0], [-6.006411, 10.403408, 0.0], [0.0, 0.0, 27.338529]], "positions": [[0.0, 0.0, 13.744168], [0.0, 2.311869, 12.506324], [0.0, 2.311869, 9.995334], [2.002137, 1.155934, 8.314898], [0.0, 0.0, 7.0], [-2.002137, 3.467803, 13.744168], [-2.002137, 5.779671, 12.506324], [-2.002137, 5.779671, 9.995334], [0.0, 4.623736, 8.314898], [-2.002137, 3.467803, 7.0], [-4.004274, 6.935605, 13.744168], [-4.004274, 9.247474, 12.506324], [-4.004274, 9.247474, 9.995334], [-2.002137, 8.091539, 8.314898], [-4.004274, 6.935605, 7.0], [4.004274, 0.0, 13.744168], [4.004274, 2.311869, 12.506324], [4.004274, 2.311869, 9.995334], [6.006411, 1.155934, 8.314898], [4.004274, 0.0, 7.0], [2.002137, 3.467803, 13.744168], [2.002137, 5.779671, 12.506324], [2.002137, 5.779671, 9.995334], [4.004274, 4.623736, 8.314898], [2.002137, 3.467803, 7.0], [0.0, 6.935605, 13.744168], [0.0, 9.247474, 12.506324], [0.0, 9.247474, 9.995334], [2.002137, 8.091539, 8.314898], [0.0, 6.935605, 7.0], [8.008548, 0.0, 13.744168], [8.008548, 2.311869, 12.506324], [8.008548, 2.311869, 9.995334], [10.010685, 1.155934, 8.314898], [8.008548, 0.0, 7.0], [6.006411, 3.467803, 13.744168], [6.006411, 5.779671, 12.506324], [6.006411, 5.779671, 9.995334], [8.008548, 4.623736, 8.314898], [6.006411, 3.467803, 7.0], [4.004274, 6.935605, 13.744168], [4.004274, 9.247474, 12.506324], [4.004274, 9.247474, 9.995334], [6.006411, 8.091539, 8.314898], [4.004274, 6.935605, 7.0], [8.626569, 1.237016, 20.338529], [10.012664, 2.570786, 18.679349], [8.626569, 1.237016, 17.020168], [6.316411, 3.637802, 20.338529], [7.702506, 4.971573, 18.679349], [6.316411, 3.637802, 17.020168], [5.392347, 0.436754, 20.338529], [6.778443, 1.770524, 18.679349], [5.392347, 0.436754, 17.020168], [4.006253, 6.038589, 20.338529], [5.392348, 7.372359, 18.679349], [4.006253, 6.038589, 17.020168], [3.082189, 2.83754, 20.338529], [4.468284, 4.171311, 18.679349], [3.082189, 2.83754, 17.020168], [-3.848285, 10.0399, 20.338529], [3.544221, 0.970262, 18.679349], [-3.848285, 10.0399, 17.020168], [1.696095, 8.439375, 20.338529], [3.08219, 9.773146, 18.679349], [1.696095, 8.439375, 17.020168], [0.772031, 5.238327, 20.338529], [2.158126, 6.572097, 18.679349], [0.772031, 5.238327, 17.020168], [-0.152032, 2.037278, 20.338529], [1.234063, 3.371049, 18.679349], [-0.152032, 2.037278, 17.020168], [4.930316, 9.239637, 20.338529], [0.31, 0.17, 18.679349], [4.930316, 9.239637, 17.020168], [-1.538127, 7.639113, 20.338529], [-0.152032, 8.972884, 18.679349], [-1.538127, 7.639113, 17.020168], [9.550632, 4.438065, 20.338529], [-1.076095, 5.771835, 18.679349], [9.550632, 4.438065, 17.020168], [7.240474, 6.838851, 20.338529], [-3.386253, 8.172621, 18.679349], [7.240474, 6.838851, 17.020168]]}, "relaxed": {"symbols": ["Se", "In", "Se", "In", "Se", "Se", "In", "Se", "In", "Se", "Se", "In", "Se", "In", "Se", "Se", "In", "Se", "In", "Se", "Se", "In", "Se", "In", "Se", "Se", "In", "Se", "In", "Se", "Se", "In", "Se", "In", "Se", "Se", "In", "Se", "In", "Se", "Se", "In", "Se", "In", "Se", "Se", "Mo", "Se", "Se", "Mo", "Se", "Se", "Mo", "Se", "Se", "Mo", "Se", "Se", "Mo", "Se", "Se", "Mo", "Se", "Se", "Mo", "Se", "Se", "Mo", "Se", "Se", "Mo", "Se", "Se", "Mo", "Se", "Se", "Mo", "Se", "Se", "Mo", "Se", "Se", "Mo", "Se"], "cell": [[12.012822, 0.0, 0.0], [-6.006411, 10.403408, 0.0], [0.0, 0.0, 27.59304]], "positions": [[0.001841, 0.001327, 13.778171], [0.000231, 2.309023, 12.517049], [0.000392, 2.311351, 10.01027], [2.00078, 1.155601, 8.326461], [7.4e-05, -0.000152, 7.0], [-1.999663, 3.46199, 13.772347], [-1.999405, 5.77926, 12.518146], [-2.000454, 5.779099, 10.010801], [-0.00011, 4.625198, 8.327023], [-2.002177, 3.468114, 7.001843], [8.01493, 6.935781, 13.767631], [-4.005185, 9.250958, 12.51741], [-4.004655, 9.247469, 10.01067], [-2.000416, 8.090986, 8.326773], [8.009193, 6.935462, 7.002138], [4.001377, -0.001148, 13.776955], [4.000781, 2.310471, 12.518223], [4.003437, 2.311583, 10.010383], [6.006401, 1.154458, 8.32703], [4.004543, -0.000377, 7.001956], [1.998095, 3.470166, 13.774729], [1.999891, 5.779982, 12.518642], [2.002095, 5.780396, 10.011075], [4.002846, 4.624324, 8.32694], [2.00187, 3.468509, 7.001764], [0.001671, 6.935353, 13.778722], [-0.000186, 9.246625, 12.519887], [-0.000527, 9.24661, 10.011612], [2.000583, 8.090417, 8.32689], [1.2e-05, 6.935628, 7.000736], [8.006569, -0.002486, 13.776458], [8.010343, 2.30915, 12.518346], [8.008131, 2.311636, 10.010538], [10.012092, 1.155054, 8.32644], [8.008149, -0.000522, 7.002056], [6.002385, 3.466487, 13.762613], [6.006409, 5.781588, 12.517718], [6.006623, 5.779825, 10.010349], [8.009868, 4.624297, 8.326888], [6.006349, 3.467875, 7.002741], [4.005025, 6.942671, 13.769841], [4.006652, 9.249997, 12.517757], [4.004488, 9.248775, 10.010829], [6.006785, 8.093127, 8.326276], [4.003963, 6.93564, 7.002179], [8.628637, 1.236947, 20.587016], [10.014032, 2.57314, 18.934727], [8.628765, 1.242843, 17.284258], [6.316933, 3.636631, 20.59304], [7.702644, 4.973354, 18.944512], [6.319247, 3.639762, 17.300503], [5.392534, 0.435081, 20.586989], [6.780651, 1.770205, 18.93969], [5.397404, 0.439621, 17.28357], [4.004804, 6.038348, 20.590328], [5.389114, 7.372069, 18.93992], [4.007023, 6.03049, 17.293014], [3.080861, 2.835314, 20.587967], [4.468685, 4.168667, 18.943256], [3.088477, 2.834, 17.285861], [-3.849305, 10.040872, 20.585245], [3.545702, 0.968187, 18.934244], [-3.850125, 10.038154, 17.280009], [1.69494, 8.44103, 20.585584], [3.081425, 9.773597, 18.932785], [1.696912, 8.43793, 17.279452], [0.771842, 5.237057, 20.586002], [2.157073, 6.571298, 18.935191], [0.772992, 5.236826, 17.280219], [-0.151226, 2.037045, 20.584585], [1.235135, 3.370152, 18.932364], [-0.1517, 2.038858, 17.277553], [4.929893, 9.241752, 20.586532], [0.308637, 0.169877, 18.931052], [4.926766, 9.236204, 17.281564], [-1.538371, 7.639904, 20.585898], [-0.151931, 8.972732, 18.932022], [-1.541943, 7.640621, 17.280584], [-2.460166, 4.43887, 20.588932], [-1.075365, 5.77389, 18.934484], [-2.464902, 4.444343, 17.289613], [7.23976, 6.841253, 20.590861], [-3.387731, 8.173147, 18.935534], [7.233391, 6.837452, 17.2945]]}}, "notes_on_the_results": {"known_limit": "In In₂Se₃'s name, up and down say only which of its faces meets the other sheet: the one nearer its octahedral In for up, and the one nearer its tetrahedral In for down. So one word means opposite directions of polarisation in the first sheet and in the second, and a stack of one of each has both sheets polarised the same way.", "warnings": ["One barrier is too near zero for this method to settle the type of alignment."]}, "run_times": ["r²SCAN+rVV10 relaxation of a free sheet in VASP, on 8×8 k-points (5 atoms): 721 s on 16 vCPUs (AMD EPYC).", "r²SCAN and HSE06 bands of a free sheet in VASP, on 12×12 k-points (5 atoms): 525 s on 16 vCPUs (Intel Xeon).", "r²SCAN bands of a free sheet with spin–orbit coupling in VASP, on 24×24 k-points (5 atoms): 746 s on 16 vCPUs (AMD EPYC).", "r²SCAN+rVV10 relaxation of a free sheet in VASP, on 10×10 k-points (3 atoms): 293 s on 16 vCPUs (Intel Xeon).", "r²SCAN and HSE06 bands of a free sheet in VASP, on 18×18 k-points (3 atoms): 258 s on 16 vCPUs (Intel Xeon).", "r²SCAN bands of a free sheet with spin–orbit coupling in VASP, on 36×36 k-points (3 atoms): 449 s on 16 vCPUs (Intel Xeon).", "r²SCAN+rVV10 search for the stack's spacing in VASP, on 2×2 k-points (84 atoms): 3,906 s on 60 vCPUs (Intel Xeon).", "r²SCAN+rVV10 relaxation of the stack in VASP, on 2×2 k-points (84 atoms): 1,291 s on 60 vCPUs (AMD EPYC).", "r²SCAN+rVV10 energy and dipole of the stack in VASP, on 2×2 k-points (84 atoms): 733 s on 60 vCPUs (Intel Xeon).", "r²SCAN+rVV10 energy and dipole of the stack's lower sheet in VASP, on 2×2 k-points (45 atoms): 312 s on 60 vCPUs (AMD EPYC).", "r²SCAN+rVV10 energy and dipole of the stack's upper sheet in VASP, on 2×2 k-points (39 atoms): 965 s on 60 vCPUs (AMD EPYC)."]}